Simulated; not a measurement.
{"formula": "Pr4NS3Cl3", "space_group": "P6_3mc", "property": "second-order optical susceptibility", "method": {"name": "r²SCAN perturbation theory to third order, for the electrons at low frequency with the ions held", "program": "Our DFT code, with our own scripts for the figures over directions", "known_error": "In our tests on 17 crystals with gaps over 1.5 eV in r²SCAN, a main entry was typically 15% from the one measured with infrared light and at worst 3 times it, in NaNO₂, and small entries were far rougher."}, "notes": ["The response has local fields but no excitons, and keeps r²SCAN's own gap, which is about 3.4 eV on its k-mesh, though a mesh can miss the band edges.", "d is half of χ⁽²⁾, in Voigt's notation with x along a and z along c. Symmetry, and Kleinman's at low frequency, gives the entries that aren't listed, and all change sign in the inverted crystal.", "A powder's d is Kurtz and Perry's root mean square over orientations, which ignores phase matching. The largest d is a size, without its sign.", "The tests that give the known error had no compound of Pr.", "The remaining notes are on the crystal's structure and ground state.", "Pr is calculated as trivalent, with its 4f electrons held in the core, so their moment and levels are left out. Its PAW file is pslibrary's, regenerated with an added f projector that was set by agreement with VASP.", "The gap in r²SCAN is usually too narrow, but the 4f levels that are left out, above all Pr's and Tb's, can really lie inside a wide gap, and make the real one narrower still."], "values": {"powder_d_pm_per_V": 5.9, "largest_d_with_pump_and_harmonic_polarised_alike_pm_per_V": 14.4, "light_polarised_for_that_d": "along c", "d_pm_per_V": {"d33": 14.4, "d31": -2.65}, "refractive_indices_for_light_polarised": {"across c": 2.263, "along c": 2.363}, "miller_ratio_pm_per_V": 0.076}, "structure": {"cell": {"a": 9.407, "c": 6.938}, "sites": [["Pr", "2b", "1/3", "2/3", 0], ["Pr", "6c", 0.2014, 0.7986, 0.4639], ["N", "2b", "1/3", "2/3", 0.3438], ["S", "6c", 0.4682, 0.5318, 0.743], ["Cl", "6c", 0.1312, 0.8688, 0.0729]], "relaxed_in": "r²SCAN", "starting_structure": "a measured one from the Crystallography Open Database"}, "ground_state": {"method": "r²SCAN", "program": "our DFT code", "energy_above_hull_meV_per_atom": 0, "magnetic_order_without_4f_moments": "none"}, "notes_on_the_results": {"notes": ["Miller's ratio is the powder's d over the cube of the mean linear susceptibility. The run bounds its own numerical error at 0.16 pm/V in an entry of d."]}, "run_times": {"this_property": ["Our DFT code, r²SCAN DFPT Raman tensors and χ⁽²⁾ with their ground state (22 atoms, 12 k-points, 96-point k-mesh for the field's response in a reduced basis): 30 min on 16 vCPUs (Intel Xeon)."]}}